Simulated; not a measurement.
{"formula": "RbGeCl5", "space_group": "Imm2", "property": "refractive index and optical absorption", "method": {"name": "r²SCAN+rVV10 by independent particles, moved to HSE06's gap, without excitons, local fields, phonons or spin–orbit coupling", "program": "dft", "known_error": "In our tests on 54 crystals with direct gaps over 1.2 eV, it missed the refractive index measured below the gap by 3% on average, while Abbe numbers were about a quarter too high, and absorption near the edge was often only half the measured."}, "notes": ["The onsets rest on HSE06's gap, which is too narrow in such halides, and leave out excitons, which lower a real edge and so take back part of that error. In our tests on five, that gap lay from 1.5 eV under the measured edge of absorption to 0.3 above it.", "The remaining notes are on the crystal's structure and ground state.", "The gap of a halide in r²SCAN+rVV10 is typically 25 to 35% too narrow, by our tests."], "structure": {"cell": {"a": 7.732, "b": 9.836, "c": 6.122}, "sites": [["Rb", "2a", 0, 0, 0], ["Ge", "2b", 0, 0.5, 0.0137], ["Cl", "2b", 0, 0.5, 0.6592], ["Cl", "4c", 0.2028, 0, 0.5127], ["Cl", "4d", 0, 0.3094, 0.1987]], "relaxed_in": "r²SCAN+rVV10", "starting_structure": "a calculated one from the Alexandria database"}, "values": {"refractive_index_at_long_wavelengths": 1.64, "electronic_permittivity": 2.69, "refractive_index_at_589_nm": 1.67, "refractive_index_at_589_nm_by_polarisation": {"along a": 1.71, "along b": 1.64, "along c": 1.66}, "birefringence_at_long_wavelengths": 0.059, "birefringence_at_589_nm": 0.069, "abbe_number": 33, "onset_of_direct_absorption_at_1_per_μm_eV": 4.35, "onset_above_band_gap_eV": 0.23, "onset_of_direct_absorption_at_10_per_μm_eV": 4.85, "direct_absorption_at_589_nm_per_μm": 0, "efficiency_of_an_ideal_solar_cell_0.5_μm_thick_by_direct_absorption_percent": 0.0}, "ground_state": {"method": "r²SCAN+rVV10", "program": "dft", "energy_above_hull_meV_per_atom": 120, "magnetic_order": "none"}, "notes_on_the_results": {"notes": ["Every transition is moved up by 0.96 eV, which makes the least direct gap 4.12 eV, as in HSE06. That is also its band gap.", "The transition across r²SCAN+rVV10's least direct gap, at Γ, is forbidden or nearly so: its Kane energy 2|p|²/m is under 0.01 eV. The first transition at that point whose mean Kane energy is 1 eV or more lies 0.70 eV higher.", "Some polarisation reaches 1 per μm at 4.30 eV, and at 4.87 eV all of them do, a spread of 0.57 eV. By axis, it is first reached at 4.30 eV along a, 4.65 eV along b and 4.87 eV along c. In between, the strongest absorption falls back to 1.4 per μm, at 4.75 eV.", "Up to 11 eV, the mean ε₂, smoothed by 0.1 eV, has peaks of 1.5 at 5.1 eV, 4.6 at 8.6 eV and 3.6 at 9.5 eV."]}, "run_times": {"this_property": ["HSE06 single point with band energies (7 atoms, 3×3×3 k-mesh, bands at 5 k-points): 14 s on 16 vCPUs (Intel Xeon).", "r²SCAN+rVV10 single point with independent-particle optics (7 atoms, 75 k-points, 70 bands, k·p interpolation between the k-points): 49 s on 4 vCPUs (Intel Xeon).", "r²SCAN+rVV10 single point with independent-particle optics (7 atoms, 75 k-points, 1 k-point for the optics, 17 empty bands): 41 s on 4 vCPUs (Intel Xeon).", "Together these used 9.7 vCPU-minutes."]}}